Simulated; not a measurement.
{"formula": "La2Au3Ge5", "space_group": "Ibam", "property": "Bader charges", "method": {"name": "r²SCAN, with Bader's analysis of the density", "program": "our DFT code", "known_error": "In our tests on over 100 crystals, our DFT code's and VASP's mean charges of an element differed by 0.01 e in the median, and by about 0.3 e at most, in perchlorates, where our DFT code's match a calculation with all the electrons."}, "notes": ["Sites are numbered by element in the order of the structure's list, and are given only where an element's atoms differ by 0.05 e or more.", "A Bader charge is not an oxidation state: in a salt it's usually smaller, and in an alloy it also counts how the atoms share the space.", "Our own script averages the atoms' charges, and gives any maximum of the density on a bond between two like atoms of a non-metal or metalloid to those atoms.", "Electrons between the atoms, as in an electride, count as an atom's unless the density has a maximum there.", "The values leave out spin–orbit coupling."], "structure": {"cell": {"a": 10.143, "b": 12.779, "c": 6.561}, "sites": [["La", "8j", 0.2407, 0.3786, 0], ["Au", "4a", 0, 0, 0.25], ["Au", "8j", 0.1196, 0.6325, 0], ["Ge", "4b", 0.5, 0, 0.25], ["Ge", "8g", 0, 0.2389, 0.25], ["Ge", "8j", 0.1347, 0.1182, 0]], "relaxed_in": "r²SCAN", "starting_structure": "a calculated one from the Alexandria database"}, "values": {"mean_charges_e": {"La": 1.63, "Au": -0.93, "Ge": -0.09}, "charges_of_unlike_sites_e": {"Au1": -0.84, "Au2": -0.98}, "mean_basin_volumes_Å3": {"La": 22.8, "Au": 24.0, "Ge": 19.0}}, "ground_state": {"method": "r²SCAN", "program": "our DFT code", "energy_above_hull_meV_per_atom": 66, "magnetic_order": "none"}, "run_times": {"this_property": ["Our DFT code, r²SCAN single point with Bader charges (20 atoms, 256 k-points): 36 s on 16 vCPUs (Intel Xeon)."]}}